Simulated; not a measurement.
{"formula": "KNiIrBr6", "space_group": "P312", "property": "band gap", "method": {"name": "HSE06, without phonons or spin–orbit coupling, but for the values that name the coupling", "program": "dft", "known_error": "In our tests on 44 magnetic insulators of 3d metals, HSE06 missed the measured gap, mostly an edge of absorption, by 0.7 eV on average, and was usually too wide."}, "notes": ["The least direct gap is taken within one spin.", "Excitations within a partly filled d shell can absorb light far below this gap.", "That is with the moments along c, and is only an estimate, since a magnet's band edges may be other states in the two methods.", "The remaining notes are on the crystal's structure and ground state.", "r²SCAN+U+rVV10 can choose the wrong magnetic order, or give one to a crystal that really has none."], "caution": "The crystal's structure or ground state is in some doubt; see the notes after the results.", "structure": {"cell": {"a": 6.502, "c": 7.226}, "sites": [["K", "1a", 0, 0, 0], ["Ni", "1d", "1/3", "2/3", 0.5], ["Ir", "1f", "2/3", "1/3", 0.5], ["Br", "6l", 0.3652, 0.0069, 0.3032]], "relaxed_in": "r²SCAN+U+rVV10 (U = 2.4 eV on Ni)", "starting_structure": "a calculated one from the Alexandria database"}, "values": {"band_gap_eV": 3.13, "gap_type": "indirect", "valence_top_at": "M", "conduction_bottom_at": "L", "least_direct_gap_eV": 3.25, "least_direct_gap_at": "M", "band_gap_with_spin_orbit_eV": 2.96, "sizes_of_the_largest_moments_within_atomic_spheres_μB": {"Ni": 1.65}}, "ground_state": {"method": "r²SCAN+U+rVV10", "program": "dft", "energy_above_hull_meV_per_atom": 39, "band_gap_eV": 2.03, "band_gap_with_spin_orbit_eV": 1.85, "magnetic_order": "ferromagnetic", "kind_of_order_is_decided_in_this_method": false}, "notes_on_the_results": {"notes": ["Both edges belong to the minority spin.", "The gap with spin–orbit coupling is HSE06's, less the 0.17 eV that the coupling takes from the gap in r²SCAN+U+rVV10 on this structure.", "The remaining notes are on the crystal's structure and ground state.", "The magnetic order is undecided, since the lowest states are too close to rank with confidence.", "The gap depends on the order: in r²SCAN+U+rVV10 and on the same k-points, another state, with opposed spins and no net moment, has a gap that is 0.06 eV wider."]}, "run_times": {"this_property": ["HSE06 single point with band energies (9 atoms, 48 k-points, bands at 3 k-points, spin-polarised): 85 s on 16 vCPUs (Intel Xeon)."]}}